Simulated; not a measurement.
{"formula": "CaZn(TeO3)2", "space_group": "C2/c", "property": "effective masses", "method": {"name": "r²SCAN+rVV10 without spin–orbit coupling or phonons, as the bare bands' conductivity masses, averaged over each edge's carriers at 300 K", "program": "The DFT code and BoltzTraP2 26.3.1", "known_error": "We have no test on bands as narrow as its holes', whose masses depend strongly on the functional, and whose real carriers often hop as small polarons, while in our tests the electrons' masses of 12 semiconductors were 8% off HSE06's."}, "notes": ["A carrier's mass is the harmonic mean over directions.", "The distance to the next band is the least at one k-point, among the states within 0.1 eV of the edge.", "Coordinates of k are in the reciprocal axes of the conventional cell.", "The remaining notes are on the crystal's structure and ground state.", "The gap in r²SCAN+rVV10 is typically 20 to 30% too narrow, by our tests."], "values": {"electron_mass_mₑ": 2.8, "electron_masses_by_direction_mₑ": {"at 8° from the normal to the ab plane": 1.8, "along b": 3.3, "at 8° from a": 4.8}, "electron_mass_within_layers_mₑ": 2.6, "electron_density_of_states_mass_mₑ": 4.2, "effective_density_of_conduction_states_at_300_K_per_cm3": 2.1e+20, "conduction_bottom_at": "near k = (0.27, 1, 0.14)", "distance_to_the_next_conduction_band_eV": 0.25, "hole_mass_mₑ": 5.4, "hole_masses_by_direction_mₑ": {"at 5° from [101]": 2.8, "at 22° from c": 7.4, "along b": 15}, "hole_mass_within_layers_mₑ": 4.1, "hole_density_of_states_mass_mₑ": 7.4, "effective_density_of_valence_states_at_300_K_per_cm3": 5.1e+20, "valence_top_at": "near k = (0.39, 0, −0.47)", "distance_to_the_next_valence_band_eV": 0.02}, "structure": {"cell": {"a": 8.613, "b": 13.644, "c": 5.803, "beta": 98.61}, "sites": [["Ca", "4e", 0, 0.1579, 0.25], ["Zn", "4e", 0, 0.7512, 0.25], ["Te", "8f", 0.2032, 0.4076, 0.1658], ["O", "8f", 0.0831, 0.2975, 0.0477], ["O", "8f", 0.1528, 0.1621, 0.6237], ["O", "8f", 0.1817, 0.0714, 0.0746]], "relaxed_in": "r²SCAN+rVV10", "starting_structure": "a calculated one from the Alexandria database"}, "ground_state": {"method": "r²SCAN+rVV10", "program": "dft", "energy_above_hull_meV_per_atom": 77, "magnetic_order": "none"}, "run_times": {"this_property": ["r²SCAN+rVV10 single point with band energies, 5 runs (20 atoms, 24 k-points): from 11 s (bands at 54 k-points) to 38 s (bands at 320 k-points) on 16 vCPUs (AMD EPYC), summing to 2.0 min.", "r²SCAN+rVV10 single point with band energies (20 atoms, 24 k-points, bands at 2 k-points): 15 s on 4 vCPUs (AMD EPYC).", "BoltzTraP2, band interpolation and Boltzmann transport (20 atoms, 6 bands, 439 irreducible k-points): 4 s on 4 vCPUs (AMD EPYC).", "Together these used 34 vCPU-minutes."]}}